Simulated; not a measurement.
{"material": "amorphous In₄₄Zn₃₉Sn₁₇ oxide", "family": "amorphous oxide semiconductors", "design": {"base": "In", "second": "Zn", "second_percent": 39, "third": "Sn", "third_percent": 17, "fourth": null, "fourth_percent": 0}, "nominal_atomic_percent": {"In": 18.41, "O": 58.16, "Sn": 7.11, "Zn": 16.32}, "method": "One cell of this glass, which learned potentials quenched from the melt and DFT then relaxed. One cell's values scatter about the glass's. Springs kept the hot anions from pairing. So fast a quench leaves more disorder than a real glass has, and the composition may really crystallise or unmix. VASP then calculated the cells in r²SCAN+rVV10 at one k-point, without spin. A cell counts as relaxed if no force is over 0.15 eV/Å. A learned potential proposes how the ions follow a strain or a field, and directions in which it slides are pinned. That can leave one cell's modulus a fifth too high. The moduli are Voigt's averages, an upper bound. Neighbours are counted within 1.32 times the cation's usual distance to its three nearest anions, and their means are over the cations. The mean bond length averages each kind of bond's median. The formation energy is from the elements' crystals and molecules, whose runs had their own cutoff and k-meshes, with no correction. The electrons' responses are plain r²SCAN's. ε∞ is from our DFT code, by perturbation theory on a 3×3×3 mesh, with the cells as VASP had relaxed them. The ions' part of κ is VASP's, with Born charges from a finite field at one k-point. The spectrum is VASP's, of independent electrons on a 3×3×3 mesh, with the empty bands raised by HSE06's shift. Tauc's line is fitted where α is 30,000 to 200,000 per cm, and no gap is given where it ends well below the cells' lowest transitions. The index is at 633 nm, from our DFT code's ε∞, with that spectrum's dispersion.", "check_against_measurements": {"summary": "Against measurements on dense films and bulk glasses of oxides and oxynitrides, this method's mean error, and its root-mean-square error in a change, were: density 1% low and 5% (45 cases); Young's modulus 18% low and 21% (29 cases); index 1% high and 3% (34 cases); dielectric constant κ 3% low and 37% (76 cases); Tauc gap 13% low and 23% (31 cases, and 1 with no value). Over amorphous materials of all sorts, they were 1% high and 2% for 50 bond lengths, and 1% high and 13% for 53 coordination numbers. No formation energy or thermal conductivity was compared. Those cases had ε∞ from VASP's finite field at one k-point, so the index and κ with our DFT code's ε∞ haven't been compared with measurements.", "properties": {"density": {"bar": "met", "least_change_taken_as_resolved": "12%"}, "Young's modulus": {"bar": "missed, with an error in a change of 21% (23% among films), against a bar of 11% and 64% for predicting no change", "least_change_taken_as_resolved": "26%"}, "refractive index": {"bar": "missed, with an error in a change of 4.1% among films, against a bar of 3.5% and 19% for predicting no change", "least_change_taken_as_resolved": "7%"}, "dielectric constant κ": {"bar": "missed, with an error in a change of 37% (45% among films), against a bar of 15% and 90% for predicting no change", "least_change_taken_as_resolved": "57%"}, "mean bond length": {"bar": "missed, with an error in a change of 2.7% among films, against a bar of 2% and 22% for predicting no change", "least_change_taken_as_resolved": "4%"}, "mean coordination number": {"bar": "missed, with an error in a change of 13% (15% among films), against a bar of 10% and 69% for predicting no change", "least_change_taken_as_resolved": "17%"}}}, "atoms_in_the_cell": {"In": 18, "O": 57, "Sn": 7, "Zn": 16}, "density_g_per_cm3": 6.575, "youngs_modulus_gpa": 137.917, "mean_coordination": 5.268, "mean_bond_length_angstrom": 2.102, "formation_energy_ev_per_atom": -1.732, "static_dielectric_constant": 13.462, "refractive_index": 2.17, "bulk_modulus_gpa": 137.654, "shear_modulus_gpa": 51.731, "electronic_dielectric_constant": 4.429, "hse06_gap_between_levels_at_gamma_ev": 2.303, "failures": [], "structure_from_the_learned_potential": {"cubic_cell_side_angstrom": 10.716, "positions_angstrom": {"In": [[9.803, 6.621, 8.186], [10.401, 4.503, 10.491], [7.979, 3.879, 2.321], [6.792, 8.733, 3.859], [10.444, 9.558, 10.562], [8.422, 6.898, 1.145], [0.386, 2.087, 2.119], [5.973, 0.862, 6.746], [0.518, 0.988, 7.168], [9.196, 1.039, 4.677], [8.227, 9.307, 7.254], [6.044, 4.421, 7.634], [6.689, 9.764, 9.922], [5.292, 7.26, 9.692], [0.413, 8.671, 6.136], [7.407, 0.742, 1.986], [5.164, 8.342, 6.6], [2.667, 6.108, 6.959]], "O": [[8.027, 5.083, 6.845], [2.004, 6.501, 2.767], [10.43, 7.984, 1.269], [10.209, 5.52, 4.799], [5.129, 7.504, 2.978], [10.278, 2.542, 5.937], [6.602, 8.249, 8.283], [10.373, 4.543, 8.284], [7.289, 4.712, 4.114], [6.806, 8.157, 0.546], [2.065, 2.236, 7.676], [8.468, 10.165, 3.378], [9.799, 10.403, 6.225], [7.599, 2.07, 5.833], [6.53, 7.108, 5.357], [0.77, 0.043, 1.452], [6.889, 5.356, 1.266], [7.387, 0.27, 8.331], [3.765, 3.16, 0.1], [3.476, 4.614, 8.094], [5.797, 5.316, 9.406], [0.704, 2.74, 0.168], [9.568, 8.728, 8.849], [1.564, 9.935, 7.411], [6.355, 1.111, 10.674], [2.802, 8.965, 1.889], [4.477, 4.527, 3.009], [2.374, 4.351, 5.516], [5.124, 4.28, 5.84], [3.185, 1.117, 2.401], [3.066, 0.649, 9.755], [7.515, 3.199, 8.597], [3.747, 7.644, 8.181], [5.037, 2.405, 7.913], [3.294, 9.733, 4.469], [9.792, 1.77, 8.503], [8.665, 0.012, 0.224], [9.635, 5.177, 1.731], [3.86, 6.542, 0.422], [8.517, 3.161, 0.275], [1.031, 3.794, 3.114], [9.041, 2.086, 2.793], [0.624, 1.028, 4.051], [9.153, 7.635, 6.324], [6.26, 2.413, 2.67], [0.924, 7.043, 7.247], [4.513, 10.178, 7.449], [0.678, 8.774, 4.089], [6.656, 9.778, 5.75], [1.716, 8.828, 10.118], [8.396, 7.392, 3.324], [4.612, 9.262, 10.294], [1.425, 5.738, 10.479], [4.613, 1.762, 5.272], [5.787, 10.225, 2.68], [8.876, 6.019, 9.965], [3.83, 7.006, 5.469]], "Sn": [[1.928, 7.341, 0.863], [3.547, 3.066, 6.606], [1.778, 10.315, 3.316], [8.198, 1.621, 9.728], [8.339, 6.152, 5.088], [3.085, 9.562, 8.722], [9.057, 3.368, 7.291]], "Zn": [[0.209, 5.71, 3.008], [5.142, 5.895, 1.785], [4.419, 2.787, 1.931], [7.417, 4.663, 10.192], [2.687, 4.65, 3.462], [2.744, 0.017, 0.787], [9.808, 8.773, 3.028], [4.768, 1.846, 9.769], [5.26, 5.793, 4.53], [2.079, 2.37, 9.658], [3.255, 7.83, 3.779], [3.259, 4.901, 10.062], [6.24, 3.04, 4.622], [4.877, 8.867, 1.537], [0.538, 3.882, 5.032], [4.478, 0.466, 3.827]]}}, "structure_relaxed_by_dft": {"cubic_cell_side_angstrom": 10.704, "positions_angstrom": {"In": [[9.778, 6.611, 8.175], [10.39, 4.495, 10.48], [7.974, 3.874, 2.319], [6.784, 8.721, 3.848], [10.435, 9.556, 10.544], [8.416, 6.892, 1.142], [0.392, 2.08, 2.12], [5.96, 0.864, 6.737], [0.518, 0.983, 7.144], [9.174, 1.039, 4.673], [8.215, 9.3, 7.242], [6.047, 4.419, 7.618], [6.682, 9.754, 9.911], [5.284, 7.248, 9.677], [0.411, 8.657, 6.128], [7.4, 0.74, 1.977], [5.152, 8.333, 6.584], [2.655, 6.101, 6.961]], "O": [[8.029, 5.079, 6.838], [2.003, 6.494, 2.76], [10.421, 7.974, 1.26], [10.196, 5.511, 4.789], [5.127, 7.486, 2.987], [10.261, 2.537, 5.922], [6.593, 8.236, 8.271], [10.364, 4.532, 8.279], [7.285, 4.709, 4.108], [6.798, 8.151, 0.553], [2.06, 2.231, 7.651], [8.459, 10.15, 3.369], [9.783, 10.388, 6.212], [7.583, 2.07, 5.829], [6.522, 7.102, 5.365], [0.766, 0.042, 1.453], [6.884, 5.348, 1.263], [7.376, 0.273, 8.319], [3.76, 3.157, 0.11], [3.456, 4.601, 8.095], [5.779, 5.306, 9.39], [0.71, 2.738, 0.171], [9.555, 8.722, 8.836], [1.562, 9.918, 7.406], [6.35, 1.115, 10.665], [2.8, 8.961, 1.888], [4.479, 4.512, 3.011], [2.371, 4.358, 5.509], [5.114, 4.286, 5.834], [3.177, 1.12, 2.406], [3.06, 0.655, 9.737], [7.509, 3.193, 8.59], [3.739, 7.631, 8.175], [5.035, 2.41, 7.902], [3.305, 9.72, 4.472], [9.79, 1.757, 8.495], [8.652, 0.004, 0.227], [9.623, 5.169, 1.728], [3.853, 6.546, 0.424], [8.526, 3.148, 0.281], [1.037, 3.783, 3.109], [9.035, 2.084, 2.795], [0.627, 1.019, 4.067], [9.141, 7.629, 6.312], [6.257, 2.404, 2.67], [0.912, 7.033, 7.25], [4.512, 10.166, 7.44], [0.69, 8.754, 4.082], [6.646, 9.775, 5.732], [1.709, 8.818, 10.102], [8.386, 7.383, 3.316], [4.607, 9.26, 10.276], [1.417, 5.732, 10.468], [4.592, 1.766, 5.264], [5.781, 10.21, 2.664], [8.855, 6.012, 9.95], [3.818, 6.999, 5.472]], "Sn": [[1.918, 7.339, 0.861], [3.543, 3.072, 6.6], [1.785, 10.302, 3.317], [8.194, 1.616, 9.715], [8.33, 6.148, 5.08], [3.082, 9.552, 8.714], [9.054, 3.361, 7.284]], "Zn": [[0.213, 5.703, 3.001], [5.136, 5.881, 1.779], [4.413, 2.774, 1.936], [7.401, 4.645, 10.179], [2.689, 4.656, 3.469], [2.751, 0.029, 0.786], [9.805, 8.763, 3.019], [4.766, 1.855, 9.759], [5.258, 5.792, 4.517], [2.067, 2.371, 9.63], [3.241, 7.814, 3.778], [3.253, 4.894, 10.06], [6.216, 3.042, 4.61], [4.868, 8.846, 1.53], [0.542, 3.877, 5.028], [4.491, 0.468, 3.823]]}}, "run_times": ["r²SCAN response to a field in our DFT code, 4 runs (98 atoms): 27 to 37 s each on one H100."]}